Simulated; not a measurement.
{"formula": "Tb3NTe3", "space_group": "P2_1/c", "property": "electric field gradients and quadrupole couplings", "method": {"name": "r²SCAN+rVV10", "program": "our DFT code", "known_error": "In our tests on 74 crystals, 83 quadrupole couplings of various elements lay typically 10% from the measured ones, and within 25% four times in five, though small ones can be far off."}, "notes": ["The gradients are for atoms at rest. Vzz is the tensor's principal value of largest size. A coupling is the size of eQVzz/h, for the isotope's tabulated quadrupole moment Q (Stone, IAEA, INDC(NDS)-0833, 2021). A site's number counts its element's sites in the structure's order.", "Spin–orbit coupling is left out, which can move the gradients at and beside Te. In our tests it moved some heavy elements' by next to nothing, and Bi's in Bi₂Se₃ by over half.", "Any hyperfine field from the 4f moments of Tb is left out.", "The remaining notes are on the crystal's structure and ground state.", "Tb is calculated as trivalent, with its 4f electrons held in the core, so their moment and levels are left out. Its PAW file is pslibrary's, regenerated with an added f projector that was set by agreement with VASP.", "The gap in r²SCAN+rVV10 is typically 20 to 30% too narrow, by our tests.", "With spin–orbit coupling a gap in r²SCAN+rVV10 is usually too narrow, so it needn't be nearer the real one than the gap without.", "The ground state's values with spin–orbit coupling are our DFT code's without it, plus the changes that VASP finds in r²SCAN, since our DFT code can't add it with our PAW files that hold 4f electrons in the core."], "caution": "Some of these results are doubtful; see the notes after them.", "structure": {"cell": {"a": 8.1, "b": 11.951, "c": 8.635, "beta": 109.14}, "sites": [["Tb", "4e", 0.1023, 0.0228, 0.3605], ["Tb", "4e", 0.2683, 0.709, 0.1574], ["Tb", "4e", 0.3405, 0.0893, 0.7954], ["N", "4e", 0.1735, 0.5344, 0.1238], ["Te", "4e", 0.0075, 0.2339, 0.6863], ["Te", "4e", 0.2744, 0.5204, 0.583], ["Te", "4e", 0.4536, 0.189, 0.5152]], "relaxed_in": "r²SCAN+rVV10", "starting_structure": "a calculated one from the Materials Project"}, "values": {"sites": {"Tb1": {"Vzz_1e21_V_per_m2": null}, "Tb2": {"Vzz_1e21_V_per_m2": null}, "Tb3": {"Vzz_1e21_V_per_m2": null}, "N": {"Vzz_1e21_V_per_m2": 0.89, "asymmetry": 0.35, "Vzz_axis": "at 81° to its shortest bond (to Tb)", "isotope": "14N", "quadrupole_coupling_size_MHz": 0.439, "highest_NQR_line_MHz": 0.368}, "Te1": {"Vzz_1e21_V_per_m2": 4.09, "asymmetry": 0.48}, "Te2": {"Vzz_1e21_V_per_m2": -3.79, "asymmetry": 0.47}, "Te3": {"Vzz_1e21_V_per_m2": -9.12, "asymmetry": 0.28}}}, "ground_state": {"method": "r²SCAN+rVV10", "program": "our DFT code", "energy_above_hull_meV_per_atom": 0, "magnetic_order_without_4f_moments": "none"}, "notes_on_the_results": {"notes": ["In 10²¹ V/m², Vzz comes out as −20.0 (asymmetry 0.98) at Tb1, −22.2 (asymmetry 0.52) at Tb2 and −18.3 (asymmetry 0.14) at Tb3. That isn't given as a value, since the 4f electrons are frozen as a round shell, which leaves out their own gradient.", "By Löwdin's projections, N's p orbital along the axis of Vzz holds 1.39 electrons, and the two across it 1.40 each on average. These counts move charge from anions to cations, so they compare only between sites with like neighbours, and to about 0.03 electron. In our tests an imbalance of under 0.2 electron followed the gradient poorly.", "Where the asymmetry is near 1, Vzz's sign and axis say little.", "The remaining notes are on the crystal's structure and ground state.", "Learned potentials relaxed some other structures of this formula and put them higher, and DFT didn't calculate them, so one may still be lower.", "The ground state's band edges weren't searched for again with spin–orbit coupling, so its gap with that may be too wide."]}, "run_times": {"this_property": ["Our DFT code, r²SCAN+rVV10 single point with electric field gradients (28 atoms, 48 k-points): 26 s on 16 vCPUs (AMD EPYC).", "Our DFT code, r²SCAN+rVV10 single point (28 atoms, 48 k-points): 41 s on 16 vCPUs (AMD EPYC).", "Together these used 18 vCPU-minutes."]}}